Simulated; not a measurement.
{"formula": "MgCuSn", "space_group": "P6_3mc", "property": "orbital make-up of the electronic states", "method": {"name": "r²SCAN, with Löwdin's projections of the states", "program": "our DFT code", "known_error": "In our tests on 61 crystals, our DFT code and VASP agreed within 0.05 eV on a centre and 1 point on a share nine times in ten, but another choice of orbitals often changes a share by 10 to 60% of itself, and typically moves a centre by 0.1 eV, or by 0.3 for an early metal's d and 0.7 for a metal's p."}, "notes": ["Our DFT code projects the states on free atoms' orbitals, made orthogonal by Löwdin's method, and our own script averages over energy, so counts and shares are approximate.", "A shell's centre is the mean energy of the middle 80% of its filled states, over all its element's atoms, and its marks are the means around their 10% and 90% points. Its count includes its share of the bonds, so a formally empty shell has one too.", "Energies are from the Fermi level, and states are counted down to −12 eV, or −17 for Sn 5s and Sn 5p. A shell may have gaps between its marks, so its centre is a mean and needn't be a level. Weight in a distant band can pull a mark far out, and the centre too.", "Densities of states are of both spins, and are converged to about 5%, except beside narrow peaks and in dips. Those at the Fermi level are averaged over about 0.1 eV, so beside a steep edge they take in its tail.", "The rest of the states lies in shells that aren't named, such as most elements' outer s, or in no orbital, as between the atoms. Most metals' empty p shells aren't projected on, so their neighbours' counts and shares take in part of that weight.", "These states are calculated without spin–orbit coupling, which would split Sn 5p."], "values": {"filled_shells": {"Cu 3d": {"electrons_per_atom": 9.8, "centre_eV": -3.26, "lower_mark_eV": -3.9, "upper_mark_eV": -2.5}, "Sn 5s": {"electrons_per_atom": 1.7, "centre_eV": -7.45, "lower_mark_eV": -9.2, "upper_mark_eV": -2.6}, "Sn 5p": {"electrons_per_atom": 3.7, "centre_eV": -2.66, "lower_mark_eV": -5.2, "upper_mark_eV": -0.4}}, "states_at_the_fermi_level_per_eV_per_atom": 0.45, "mean_states_per_eV_per_atom_in_ranges_from_the_fermi_level": {"−1.5 to 0 eV": 0.44, "−0.3 to 0 eV": 0.49, "0 to 0.3 eV": 0.38, "0 to 1.5 eV": 0.21}, "shares_at_the_fermi_level_percent": {"Sn 5p": 71, "Cu 3d": 9, "Sn 5s": 2, "the rest": 18}, "states_at_the_fermi_level_per_eV_per_atom_of_its_element": {"Cu 3d": 0.13, "Sn 5s": 0.031, "Sn 5p": 0.97}}, "structure": {"cell": {"a": 4.342, "c": 7.138}, "sites": [["Mg", "2a", 0, 0, 0], ["Cu", "2b", "1/3", "2/3", 0.1395], ["Sn", "2b", "1/3", "2/3", 0.7621]], "relaxed_in": "r²SCAN", "starting_structure": "a calculated one from the Open Quantum Materials Database"}, "ground_state": {"method": "r²SCAN", "program": "our DFT code", "energy_above_hull_meV_per_atom": 94, "magnetic_order": "none"}, "notes_on_the_results": {"notes": ["Within 1.5 eV of the Fermi level the density of states, per eV and atom and averaged over about 0.1 eV, is highest (0.49) at −0.10 eV. Within 1.5 eV of the Fermi level it is lowest (0.11) at +1.45 eV.", "The remaining notes are on the crystal's structure and ground state.", "The crystal lies 94 meV per atom above another structure of this formula, one from the Materials Project in space group F-43m."]}, "run_times": {"this_property": ["Our DFT code, r²SCAN single point with density of states (6 atoms, 500 k-points, 2,916-point k-mesh for the density of states): 58 s on 4 vCPUs (Intel Xeon)."]}}